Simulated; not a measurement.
{"formula": "Ti2SiAs3", "space_group": "P-4m2", "property": "plasma frequency and Fermi velocity", "method": {"name": "r²SCAN", "program": "The DFT code and BoltzTraP2 26.3.1", "known_error": "In our tests on 28 metals, its plasma frequencies missed the measured ones by 13% in the median and were mostly too high, most of all in the magnets Fe and FeSn, at 1.7 and 2.6 times the measured."}, "notes": ["BoltzTraP2 interpolated the bands from 495 irreducible k-points. The sums over the Fermi surface are at 300 K, without spin–orbit coupling. The plasma frequency is Drude's, unscreened. All electrons are taken to have one mean free path λ, which isn't calculated. Correlations that make electrons heavier are left out."], "values": {"plasma_frequency_eV": 3.49, "rms_fermi_velocity_1e5_m_per_s": 5.07, "resistivity_times_mean_free_path_1e-16_ohm_m2": 21.3, "lowest_plasma_frequency_eV": 1.72, "highest_plasma_frequency_eV": 4.1, "resistivity_times_mean_free_path_along_best_axis_1e-16_ohm_m2": 15.6, "resistivity_times_mean_free_path_along_worst_axis_1e-16_ohm_m2": 80.1}, "structure": {"cell": {"a": 3.519, "c": 7.82}, "sites": [["Ti", "2g", 0, 0.5, 0.2609], ["Si", "1a", 0, 0, 0], ["As", "1b", 0.5, 0.5, 0], ["As", "2g", 0, 0.5, 0.6124]], "relaxed_in": "r²SCAN", "starting_structure": "a calculated one, made by putting other elements into a structure from the Materials Project or the Crystallography Open Database and relaxing it with the learned potential PET-OMat"}, "ground_state": {"method": "r²SCAN", "program": "dft", "energy_above_hull_meV_per_atom": 77, "magnetic_order": "none"}, "notes_on_the_results": {"notes": ["The plasma frequency is 4.10 eV in the ab plane and 1.72 along c, with a root mean square of 3.49. On their own k-mesh, these sums have 0.29 states per eV and atom at the Fermi level.", "The resistivity times λ is 15.6 × 10⁻¹⁶ Ω m² in the ab plane and 80.1 along c, with a harmonic mean of 21.3."]}, "run_times": {"this_property": ["r²SCAN single point with band energies, 4 runs (6 atoms, 486 k-points): from 18 s (bands at 196 k-points) to 43 s (bands at 320 k-points) on 4 vCPUs, summing to 1.9 min.", "r²SCAN single point with band energies (6 atoms, 486 k-points, bands at 495 k-points): 10 s on 16 vCPUs (AMD EPYC).", "BoltzTraP2, band interpolation and Boltzmann transport, 3 runs (6 atoms, 4 bands): from 3 s (84 irreducible k-points) to 4 s (495 irreducible k-points) on 4 vCPUs (Intel Xeon), summing to 10 s.", "Together these used 11 vCPU-minutes."]}}